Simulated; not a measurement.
{"formula": "RbBe2F5", "space_group": "C2", "property": "relaxed structure and formation energy", "method": {"name": "r²SCAN", "program": "dft", "known_error": "On oxides and halides in our tests, it missed measured formation enthalpies by 0.07 eV per atom and volumes by 1% on average. Its competing phases and elements may have used any of our builds. Put on one zero, their energies agreed within 0.13 meV per atom in nine of ten, but about one magnetic run in fifty ended in another state."}, "notes": ["The hull is built from a list of measured and predicted phases of these elements, in the same method. Most of those were relaxed by a learned potential and then loosely by DFT, which in a few left the potential's cell as it was.", "A label such as F1 counts that element's sites, in the structure's order.", "The formation energy is relative to bcc Rb, hcp Be and F₂ molecules.", "The gap of a halide in r²SCAN is typically 25 to 35% too narrow, by our tests."], "structure": {"cell": {"a": 8.184, "b": 4.474, "c": 6.157, "beta": 94.76}, "sites": [["Rb", "2a", 0, 0, 0], ["Be", "4c", 0.1657, 0.5839, 0.5885], ["F", "2b", 0, 0.7378, 0.5], ["F", "4c", 0.1622, 0.4804, 0.8179], ["F", "4c", 0.1967, 0.3265, 0.4248]], "relaxed_in": "r²SCAN", "before_relaxation": {"source": "a calculated one from the Materials Project", "space_group": "P1", "cell": {"a": 4.602, "b": 4.625, "c": 6.128, "alpha": 91.78, "beta": 91.23, "gamma": 119.25}, "sites": [["Rb", "1a", 0, 0, 0], ["Be", "1a", 0.3056, 0.6907, 0.4068], ["Be", "1a", 0.6326, 0.3525, 0.5912], ["F", "1a", 0.3326, 0.0347, 0.4759], ["F", "1a", 0.3541, 0.6688, 0.1671], ["F", "1a", 0.5683, 0.6526, 0.5525], ["F", "1a", 0.6644, 0.3167, 0.8312], ["F", "1a", 0.9498, 0.4148, 0.4665]]}}, "values": {"formation_energy_eV_per_atom": -3.435, "energy_above_hull_meV_per_atom": 0, "cohesive_energy_eV_per_atom": 5.03, "band_gap_eV": 8.22, "gap_is_direct": true, "least_direct_gap_eV": 8.22, "density_g_per_cm3": 2.93, "volume_Å3_per_atom": 14.04, "magnetic_order": "none", "dimensions_of_bonding": 3, "is_polar": true, "nearest_neighbours_Å": {"Be–F": 1.49, "Rb–F": 2.81}, "neighbours": {"Rb": "10 F at 2.81 to 3.30 Å [2 more F at 3.83 Å]", "Be": "4 F at 1.49 to 1.58 Å [BeF₄ tetrahedron, angles 106 to 114°]", "F1": "2 Be at 1.58 Å (128° apart) and 2 Rb at 3.29 Å", "F2": "1 Be at 1.49 Å and 3 Rb (1 at 2.81, 1 at 2.90 and 1 at 2.94 Å)", "F3": "2 Be at 1.56 and 1.57 Å (134° apart) and 1 Rb at 3.30 Å"}, "shortest_distances_of_other_pairs_Å": {"Be–Be": 2.84, "Rb–Be": 3.51}, "lowest_mixture_of_other_formulas": [{"formula": "RbBeF3", "space_group": "Pnma", "share_of_atoms": 0.625, "formation_energy_eV_per_atom": -3.378, "structure_is_by_analogy": true}, {"formula": "BeF2", "space_group": "P3_121", "share_of_atoms": 0.375, "formation_energy_eV_per_atom": -3.503, "structure_is_from": "the Materials Project"}], "energy_above_that_mixture_meV_per_atom": -10}, "measured": ["Measured on RbBe2F5 (P1): volume 14.31 Å³/atom (diffraction)."], "notes_on_the_results": {"notes": ["DFT reaches this structure both by itself and after a learned potential has taken the relaxation's first steps. No distortion of lower symmetry was looked for, except any that an order of spins or orbitals brings, so the crystal may be unstable against one.", "The crystal's relaxation began in space group P1 with 8 atoms in the primitive cell, and ended within 0.03 Å of the higher symmetry of space group C2.", "Through its 4 F, Be shares corners with 3 Be (Be–F–Be 128 to 134°). That count leaves out Rb.", "Another structure of this formula, one from the Materials Project in space group P1, lies 1 meV per atom above the crystal, which counts as a tie, and its volume is about 2% larger.", "No moments survive from a start with parallel spins.", "The band gap is direct, at Γ. The valence bands are as high at a point near k = (0.26, 0, 0.11), to within 0.01 eV. Here k is in the reciprocal axes of the conventional cell."]}, "run_times": {"relaxation_and_ground_state": ["r²SCAN single point, 2 runs (8 atoms, 90 k-points, spin-polarised): 12 to 13 s each on 4 vCPUs (AMD EPYC).", "r²SCAN relaxation, 3 runs (8 atoms): from 6 s (90 k-points, 6 steps) to 13 s (336 k-points, 2 steps) on 16 vCPUs (AMD EPYC), summing to 31 s.", "r²SCAN relaxation (8 atoms, 75 k-points, 6 steps): 16 s on 4 vCPUs (AMD EPYC).", "r²SCAN single point with band energies (8 atoms, 90 k-points, bands at 292 k-points): 10 s on 16 vCPUs (AMD EPYC).", "r²SCAN single point with band energies (8 atoms, 90 k-points, bands at 37 k-points): 11 s on 4 vCPUs (AMD EPYC).", "Together these used 14 vCPU-minutes."]}}